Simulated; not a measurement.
{"series": "H (between the sites) paired with another guest in NiSi", "what_changes": "the other guest", "about": "These values are gathered from the members' own records, and the series may have further members that aren't given here. A pair of members is compared in the methods that have both. The methods disagree on it if two put it in opposite orders, each by more than any stated margin, and it's otherwise too close to tell if one is within that margin. Signs are counted likewise. A percentage is null where the mean size is within the margin. Agreement between methods doesn't show that they're right.", "quantities": [{"quantity": "the greatest binding energy among the forms calculated, positive where the two attract, in eV", "methods_and_checks": ["Plane-wave PAW DFT in VASP 6.6.1, at 0 K and with no zero-point energy, in one periodic supercell of the ideal crystal. The learned potential PET-MAD proposed starts, and r²SCAN relaxed them. PBEsol and RPBE are single points on those structures, scaled to each one's own volume, and might themselves prefer others. All three share r²SCAN's corrections for a denser k-mesh and for elastic images. Against five measured pairs of substitutional metals in Cu and Ag, r²SCAN's mean error is 0.03 eV (29%), and it missed our mark on their differences, so close members may be out of order. It binds six measured pairs with interstitial guests in Nb and Ta 8 to 80% too weakly, which met our mark for two interstitials, and missed it for an interstitial with a substitutional guest. Compounds haven't been checked. In three tests in Al and Cu, a larger cell moved r²SCAN's values by 0.001 to 0.08 eV (2 to 60%)."], "members": [{"member": "As (in place of Si)", "note": "r²SCAN's are 3.77 Å apart.", "r²SCAN": -0.003, "PBEsol": -0.011, "RPBE": -0.003}, {"member": "C (off-centre in a vacancy of Ni)", "note": "r²SCAN's are 1.08 Å apart. Its own record lists doubts.", "r²SCAN": 0.934, "PBEsol": 0.869, "RPBE": 0.988}, {"member": "O (off-centre in a vacancy of Ni)", "note": "r²SCAN's are 2.53 Å apart. Its own record lists doubts.", "r²SCAN": 0.461, "PBEsol": 0.398, "RPBE": 0.413}, {"member": "Pt (in place of Ni)", "note": "r²SCAN's are 3.38 Å apart.", "r²SCAN": 0.026, "PBEsol": 0.019, "RPBE": 0.025}], "agreement": {"margin": 0.02, "all methods": {"on_each_member's_sign": {"agree": 2, "disagree": 0, "too_close_to_tell": 2}, "on_each_pair's_order": {"agree": 6, "disagree": 0}}, "PBEsol against r²SCAN": {"on_each_member's_sign": {"agree": 2, "disagree": 0, "too_close_to_tell": 2}, "on_each_pair's_order": {"agree": 6, "disagree": 0}, "mean_difference": -0.0358, "mean_absolute_difference_as_percent_of_the_mean_size": 10.0, "mean_absolute_difference_in_changes_between_members_as_percent_of_their_mean_size": 7.1}, "RPBE against r²SCAN": {"on_each_member's_sign": {"agree": 3, "disagree": 0, "too_close_to_tell": 1}, "on_each_pair's_order": {"agree": 6, "disagree": 0}, "mean_difference": 0.00125, "mean_absolute_difference_as_percent_of_the_mean_size": 7.2, "mean_absolute_difference_in_changes_between_members_as_percent_of_their_mean_size": 9.5}}}, {"quantity": "the binding energy of the closest form calculated (r²SCAN's lowest of any within 0.15 Å of the least distance), positive where the two attract, in eV", "methods_and_checks": ["Plane-wave PAW DFT in VASP 6.6.1, at 0 K and with no zero-point energy, in one periodic supercell of the ideal crystal. The learned potential PET-MAD proposed starts, and r²SCAN relaxed them. PBEsol and RPBE are single points on those structures, scaled to each one's own volume, and might themselves prefer others. All three share r²SCAN's corrections for a denser k-mesh and for elastic images. Against five measured pairs of substitutional metals in Cu and Ag, r²SCAN's mean error is 0.03 eV (29%), and it missed our mark on their differences, so close members may be out of order. It binds six measured pairs with interstitial guests in Nb and Ta 8 to 80% too weakly, which met our mark for two interstitials, and missed it for an interstitial with a substitutional guest. Compounds haven't been checked. In three tests in Al and Cu, a larger cell moved r²SCAN's values by 0.001 to 0.08 eV (2 to 60%)."], "members": [{"member": "As (in place of Si)", "note": "r²SCAN's are 2.15 Å apart.", "r²SCAN": -0.113, "PBEsol": -0.131, "RPBE": -0.101}, {"member": "C (off-centre in a vacancy of Ni)", "note": "r²SCAN's are 1.08 Å apart. Its own record lists doubts.", "r²SCAN": 0.934, "PBEsol": 0.869, "RPBE": 0.988}, {"member": "O (off-centre in a vacancy of Ni)", "note": "r²SCAN's are 2.02 Å apart. Its own record lists doubts.", "r²SCAN": 0.447, "PBEsol": 0.369, "RPBE": 0.394}, {"member": "Pt (in place of Ni)", "note": "r²SCAN's are 2.16 Å apart.", "r²SCAN": -0.171, "PBEsol": -0.168, "RPBE": -0.155}], "agreement": {"margin": 0.02, "all methods": {"on_each_member's_sign": {"agree": 4, "disagree": 0}, "on_each_pair's_order": {"agree": 6, "disagree": 0}}, "PBEsol against r²SCAN": {"on_each_member's_sign": {"agree": 4, "disagree": 0}, "on_each_pair's_order": {"agree": 6, "disagree": 0}, "mean_difference": -0.0395, "mean_absolute_difference_as_percent_of_the_mean_size": 9.8, "mean_absolute_difference_in_changes_between_members_as_percent_of_their_mean_size": 7.5}, "RPBE against r²SCAN": {"on_each_member's_sign": {"agree": 4, "disagree": 0}, "on_each_pair's_order": {"agree": 6, "disagree": 0}, "mean_difference": 0.00725, "mean_absolute_difference_as_percent_of_the_mean_size": 8.1, "mean_absolute_difference_in_changes_between_members_as_percent_of_their_mean_size": 8.4}}}]}